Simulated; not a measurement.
{"material": "amorphous Hf₀.₇Ga₀.₃O₁.₈₅ on In₂AsP", "family": "amorphous insulators on silicon, germanium and other cubic channels", "design": {"channel": "In2AsP", "host": "Hf", "guest": "Ga", "share": 0.3, "nitrogen": 0}, "what": "one periodic stack of amorphous Hf₀.₇Ga₀.₃O₁.₈₅ and In₂AsP(001), with two interfaces", "formula": "Ga16Hf37In48As20O110P20", "method": "A stack is periodic, with two abrupt interfaces on In₂AsP(001), and has no native oxide, interlayer, hydrogen or fixed charge. Both of the channel's faces end in In. The insulator has just enough extra anions to take the electrons of the faces' cut bonds. The channel is an unstrained, ordered cell of eight atoms, and not a random alloy. The insulator was melted and quenched between the faces by the learned potential PET-MAD, with every mass set to 25 u, under restraints that keep the channel whole, its back bonds free of anions, the anions apart and the film unpolarised. Then r²SCAN relaxed it for up to about eight steps at one k-point, with the channel's inner planes held, and lined up the two sides by the potentials at their atoms. The insulator's edges are medians over 6 cells of the glass alone, which PET-MAD quenched and r²SCAN relaxed. They are from PBE0 with 1/ε∞ of exact exchange, in one snapshot of PET-MAD's zero-point and 300 K vibrations. The channel's edges are HSE06's at r²SCAN's lattice, with the valence edge raised as spin–orbit coupling raises r²SCAN's. The code is our DFT code, but for the channel's lattice and spin–orbit shift and the glass's ε∞, which are VASP's.", "check_against_measurements": {"summary": "This method failed its check, against internal photoemission from one group on 12 channels and photoemission from seven groups on silicon. Between channels, a change in the insulator's conduction edge over the channel's valence edge was 0.68 eV off (root mean square), where 0.5 was allowed and predicting no change gives 0.70. A change of insulator was 0.69 eV off for electrons, against 0.64, and 0.87 for holes, against 0.92. Without silica, both were about twice as far off as predicting no change. Against internal photoemission, the conduction edges of insulators other than silica lay 0.5 eV too low on silicon, on average, and 0.5 eV too high on germanium. Barriers for holes were 0.7 eV too high on average, and Al₂O₃'s and HfO₂'s on silicon 0.9 to 2.3 eV too high. Nine of the alloy channels weren't compared, SiGe among them. The channel's gap, which the barrier for electrons subtracts, is unchecked, as are the density, the permittivity and the bonds.", "properties": {}}, "caveats": ["The potential feels no long-range field, and it sets where the ions near the interface end up, and so the interface's dipole. Melting eight pairs again in r²SCAN moved their mean barriers by up to 0.7 eV, and the standard errors leave that out.", "A stack has a gap if r²SCAN gives it over 0.3 eV at its one k-point. The others are averaged in, and the mean is unsound if they are the majority.", "By our own rule, a cell is partly crystallised if its cations' strongest Bragg peak is over half a perfect crystal's. Glassy ones have 0.15 to 0.4 of it, and some lie between.", "The hybrid's gaps of these glasses can miss those of real films by about 2 eV either way. Silica's is 9.9 eV against a measured 8.9 (Afanas'ev and Stesmans, 2000)."], "this_stack": {"electron_barrier_ev": 2.469, "hole_barrier_ev": 2.756, "r2scan_gap_at_one_k_point_ev": 1.27}, "mean_of_all_stacks": {"electron_barrier_ev": 2.627, "hole_barrier_ev": 2.598, "percent_with_a_gap": 100.0}, "partly_crystallised": false, "strongest_bragg_peak_of_the_cations": 0.198, "mean_atom_of_the_channel_faces": {"bonds_to_insulator_anions": 2.312, "bonds_to_insulator_cations": 0.188, "bonds_along_the_face": 0.0, "share_with_under_four_bonds": 0.0}, "largest_force_left_ev_angstrom": 0.09, "quench_ps": 13.8, "structure_from_learned_potential": {"lattice_angstrom": [[12.012, 0.0, 0.0], [0.0, 12.012, 0.0], [0.0, 0.0, 32.644]], "sites_fractional": [["In", 0.9681, 0.9663, 0.4645], ["In", 0.289, 0.3015, 0.4714], ["In", 0.979, 0.4886, 0.4562], ["In", 0.2187, 0.6865, 0.4699], ["In", 0.5181, 0.0113, 0.4558], ["In", 0.7626, 0.2685, 0.4613], ["In", 0.5219, 0.4877, 0.4646], ["In", 0.7327, 0.7416, 0.4538], ["P", 0.1268, 0.3723, 0.4186], ["As", 0.3632, 0.1325, 0.4203], ["P", 0.1233, 0.8604, 0.4246], ["As", 0.3798, 0.6193, 0.4194], ["P", 0.6307, 0.3739, 0.4112], ["As", 0.8795, 0.1238, 0.4175], ["P", 0.6236, 0.8766, 0.4097], ["As", 0.8715, 0.6264, 0.4096], ["In", 0.0101, 0.2502, 0.3697], ["In", 0.2407, 0.9978, 0.373], ["In", 0.0092, 0.7537, 0.3687], ["In", 0.2456, 0.5001, 0.3705], ["In", 0.5, 0.2456, 0.3699], ["In", 0.7496, 0.0047, 0.3676], ["In", 0.4959, 0.747, 0.3685], ["In", 0.7433, 0.4992, 0.3657], ["P", 0.125, 0.125, 0.322], ["As", 0.375, 0.375, 0.322], ["P", 0.125, 0.625, 0.322], ["As", 0.375, 0.875, 0.322], ["P", 0.625, 0.125, 0.322], ["As", 0.875, 0.375, 0.322], ["P", 0.625, 0.625, 0.322], ["As", 0.875, 0.875, 0.322], ["In", 0.004, 0.0, 0.276], ["In", 0.246, 0.25, 0.276], ["In", 0.004, 0.5, 0.276], ["In", 0.246, 0.75, 0.276], ["In", 0.504, 0.0, 0.276], ["In", 0.746, 0.25, 0.276], ["In", 0.504, 0.5, 0.276], ["In", 0.746, 0.75, 0.276], ["P", 0.125, 0.375, 0.23], ["As", 0.375, 0.125, 0.23], ["P", 0.125, 0.875, 0.23], ["As", 0.375, 0.625, 0.23], ["P", 0.625, 0.375, 0.23], ["As", 0.875, 0.125, 0.23], ["P", 0.625, 0.875, 0.23], ["As", 0.875, 0.625, 0.23], ["In", 0.004, 0.25, 0.184], ["In", 0.246, 0.0, 0.184], ["In", 0.004, 0.75, 0.184], ["In", 0.246, 0.5, 0.184], ["In", 0.504, 0.25, 0.184], ["In", 0.746, 0.0, 0.184], ["In", 0.504, 0.75, 0.184], ["In", 0.746, 0.5, 0.184], ["P", 0.125, 0.125, 0.138], ["As", 0.375, 0.375, 0.138], ["P", 0.125, 0.625, 0.138], ["As", 0.375, 0.875, 0.138], ["P", 0.625, 0.125, 0.138], ["As", 0.875, 0.375, 0.138], ["P", 0.625, 0.625, 0.138], ["As", 0.875, 0.875, 0.138], ["In", 0.0122, 0.9952, 0.0922], ["In", 0.2477, 0.2469, 0.0914], ["In", 0.0062, 0.5001, 0.0932], ["In", 0.2543, 0.7433, 0.0913], ["In", 0.5064, 0.9989, 0.0918], ["In", 0.7496, 0.2447, 0.0943], ["In", 0.5083, 0.5002, 0.0904], ["In", 0.7436, 0.7511, 0.0904], ["P", 0.136, 0.3859, 0.048], ["As", 0.3709, 0.1109, 0.0441], ["P", 0.1281, 0.8649, 0.0459], ["As", 0.4006, 0.6396, 0.0428], ["P", 0.6353, 0.3667, 0.0469], ["As", 0.8896, 0.1331, 0.0493], ["P", 0.6313, 0.8862, 0.0428], ["As", 0.8746, 0.6187, 0.0464], ["In", 0.0104, 0.2679, 0.0042], ["In", 0.2799, 0.9451, 0.0005], ["In", 0.0034, 0.7419, 0.0005], ["In", 0.2554, 0.5182, 0.0042], ["In", 0.4899, 0.2584, 0.0069], ["In", 0.7791, 0.0003, 0.0026], ["In", 0.5315, 0.7615, 0.9894], ["In", 0.7843, 0.4611, 0.0031], ["Ga", 0.8261, 0.8722, 0.7045], ["O", 0.2006, 0.1485, 0.7982], ["Hf", 0.2369, 0.3003, 0.7615], ["Hf", 0.6719, 0.5411, 0.7973], ["O", 0.4256, 0.9779, 0.7801], ["Ga", 0.7356, 0.782, 0.8248], ["O", 0.3742, 0.6054, 0.6274], ["O", 0.3855, 0.2175, 0.7499], ["Hf", 0.5533, 0.8963, 0.5593], ["O", 0.6154, 0.4993, 0.8547], ["O", 0.23, 0.7704, 0.9003], ["Hf", 0.3785, 0.4763, 0.6716], ["O", 0.5416, 0.4748, 0.6501], ["O", 0.8384, 0.855, 0.4892], ["Ga", 0.2211, 0.2738, 0.6582], ["O", 0.8199, 0.642, 0.801], ["Hf", 0.528, 0.9229, 0.6819], ["Hf", 0.5179, 0.1326, 0.7768], ["O", 0.1382, 0.6576, 0.6083], ["O", 0.6511, 0.6092, 0.4866], ["O", 0.6231, 0.1318, 0.878], ["O", 0.459, 0.7689, 0.5823], ["O", 0.3713, 0.8672, 0.8498], ["O", 0.6968, 0.5496, 0.7361], ["Hf", 0.8756, 0.1233, 0.5589], ["O", 0.9699, 0.3913, 0.6478], ["O", 0.0956, 0.025, 0.6176], ["Hf", 0.133, 0.6314, 0.919], ["O", 0.3735, 0.4384, 0.488], ["O", 0.2613, 0.5111, 0.9367], ["Ga", 0.1036, 0.3236, 0.5635], ["O", 0.6042, 0.1601, 0.4705], ["Hf", 0.7664, 0.9445, 0.622], ["Ga", 0.9312, 0.6235, 0.841], ["O", 0.237, 0.9895, 0.9424], ["O", 0.3911, 0.3923, 0.991], ["O", 0.7023, 0.9379, 0.6801], ["O", 0.7534, 0.3058, 0.8898], ["O", 0.4404, 0.5962, 0.718], ["O", 0.7663, 0.1931, 0.5236], ["O", 0.6227, 0.3866, 0.5133], ["O", 0.5881, 0.2705, 0.5924], ["Hf", 0.4875, 0.826, 0.8], ["O", 0.0858, 0.1733, 0.963], ["Ga", 0.3376, 0.8965, 0.9119], ["O", 0.6838, 0.0996, 0.7904], ["Ga", 0.9125, 0.3951, 0.5977], ["O", 0.7367, 0.7262, 0.8777], ["Hf", 0.8912, 0.4112, 0.9069], ["O", 0.5153, 0.8959, 0.503], ["O", 0.6108, 0.8906, 0.8356], ["O", 0.2322, 0.6801, 0.5362], ["Hf", 0.66, 0.5797, 0.9077], ["O", 0.2159, 0.6793, 0.7719], ["Ga", 0.1256, 0.7281, 0.7303], ["Hf", 0.5932, 0.6766, 0.714], ["Hf", 0.8443, 0.0359, 0.7861], ["O", 0.7913, 0.1216, 0.9495], ["Hf", 0.8668, 0.6243, 0.731], ["O", 0.1935, 0.2685, 0.5246], ["O", 0.8839, 0.2138, 0.7901], ["O", 0.5146, 0.0791, 0.7087], ["O", 0.6687, 0.7094, 0.9523], ["Hf", 0.2417, 0.7404, 0.8369], ["O", 0.7531, 0.7486, 0.7232], ["O", 0.0811, 0.5916, 0.4915], ["O", 0.9512, 0.4674, 0.7359], ["O", 0.9633, 0.2581, 0.5746], ["Hf", 0.0576, 0.6323, 0.5522], ["Ga", 0.6031, 0.9722, 0.8831], ["Ga", 0.8365, 0.0353, 0.9039], ["O", 0.2487, 0.1191, 0.6802], ["Hf", 0.7401, 0.2374, 0.8312], ["Hf", 0.181, 0.1431, 0.9173], ["O", 0.7088, 0.8414, 0.5732], ["O", 0.1732, 0.8934, 0.8223], ["O", 0.3907, 0.8402, 0.9654], ["O", 0.7711, 0.4, 0.8051], ["O", 0.153, 0.2697, 0.8726], ["Ga", 0.5436, 0.1245, 0.6058], ["O", 0.3792, 0.3016, 0.6685], ["O", 0.4367, 0.3374, 0.8755], ["O", 0.1948, 0.2545, 0.6029], ["O", 0.2166, 0.4371, 0.653], ["Hf", 0.097, 0.9562, 0.563], ["O", 0.1301, 0.8376, 0.6865], ["O", 0.9676, 0.7005, 0.9368], ["Ga", 0.3928, 0.1635, 0.6932], ["O", 0.8612, 0.8578, 0.9839], ["O", 0.8443, 0.1086, 0.8552], ["O", 0.8494, 0.8855, 0.818], ["O", 0.9135, 0.6113, 0.6735], ["O", 0.0394, 0.8076, 0.5371], ["O", 0.2067, 0.5832, 0.8599], ["Hf", 0.4382, 0.1618, 0.8917], ["Hf", 0.0142, 0.722, 0.6485], ["O", 0.1374, 0.3076, 0.7103], ["O", 0.5005, 0.4907, 0.7892], ["O", 0.8985, 0.9462, 0.5778], ["O", 0.5844, 0.2771, 0.8078], ["O", 0.0346, 0.4629, 0.5675], ["O", 0.5447, 0.2359, 0.9457], ["Hf", 0.2126, 0.9583, 0.6552], ["O", 0.573, 0.0671, 0.5539], ["Hf", 0.071, 0.4578, 0.6855], ["O", 0.9785, 0.7384, 0.7446], ["Hf", 0.5831, 0.2244, 0.5254], ["Ga", 0.6186, 0.4189, 0.6052], ["O", 0.7785, 0.1017, 0.609], ["O", 0.4723, 0.9948, 0.9103], ["O", 0.3929, 0.1227, 0.6121], ["Hf", 0.1341, 0.4287, 0.8487], ["O", 0.9391, 0.7027, 0.5942], ["Ga", 0.6821, 0.2094, 0.9246], ["O", 0.1216, 0.6186, 0.6904], ["O", 0.37, 0.915, 0.6689], ["O", 0.3021, 0.4404, 0.7291], ["Hf", 0.0422, 0.1796, 0.832], ["Hf", 0.2909, 0.7179, 0.5904], ["O", 0.2251, 0.8651, 0.602], ["Ga", 0.5103, 0.3944, 0.8329], ["O", 0.8748, 0.9877, 0.7327], ["O", 0.0053, 0.0307, 0.8031], ["O", 0.0314, 0.7361, 0.852], ["O", 0.5281, 0.8218, 0.7353], ["O", 0.3922, 0.6898, 0.8103], ["O", 0.8624, 0.6314, 0.529], ["O", 0.2334, 0.0274, 0.5427], ["O", 0.7187, 0.9339, 0.9167], ["O", 0.0125, 0.5119, 0.8165], ["O", 0.9512, 0.3253, 0.8551], ["O", 0.9991, 0.0505, 0.5219], ["Hf", 0.3933, 0.4149, 0.9307], ["O", 0.7467, 0.4798, 0.9423], ["O", 0.9259, 0.9097, 0.9009], ["Hf", 0.0132, 0.9093, 0.8464], ["O", 0.2737, 0.4233, 0.8058], ["O", 0.4155, 0.2172, 0.525], ["O", 0.4352, 0.1335, 0.8292], ["O", 0.7715, 0.4305, 0.5849], ["O", 0.0708, 0.0614, 0.8762], ["O", 0.1419, 0.6414, 0.9811], ["O", 0.5777, 0.9742, 0.6223], ["O", 0.5114, 0.5295, 0.9282], ["O", 0.8941, 0.8515, 0.6545], ["O", 0.6045, 0.5569, 0.5769], ["Hf", 0.3488, 0.555, 0.7706], ["Ga", 0.5248, 0.6434, 0.6135], ["Hf", 0.7393, 0.5126, 0.5263], ["O", 0.8434, 0.418, 0.4897], ["Hf", 0.9312, 0.3835, 0.7875], ["Hf", 0.8222, 0.7901, 0.9286], ["O", 0.5755, 0.7325, 0.6579], ["O", 0.9093, 0.3713, 0.9696], ["O", 0.2962, 0.0702, 0.8767], ["O", 0.0505, 0.4843, 0.9026], ["Hf", 0.2989, 0.1644, 0.5627], ["O", 0.3258, 0.2338, 0.9303], ["Hf", 0.8659, 0.7974, 0.5463], ["O", 0.8427, 0.547, 0.8785], ["O", 0.0884, 0.3217, 0.795], ["O", 0.6176, 0.7063, 0.7963], ["Hf", 0.2954, 0.0227, 0.8192]]}, "structure_after_r2scan": {"lattice_angstrom": [[12.012, 0.0, 0.0], [0.0, 12.012, 0.0], [0.0, 0.0, 32.644]], "sites_fractional": [["In", 0.9648, 0.9653, 0.4638], ["In", 0.283, 0.2992, 0.469], ["In", 0.9733, 0.4879, 0.4559], ["In", 0.2148, 0.6861, 0.4687], ["In", 0.5157, 0.0081, 0.455], ["In", 0.757, 0.267, 0.4601], ["In", 0.5158, 0.4859, 0.4622], ["In", 0.7292, 0.7391, 0.4534], ["P", 0.1228, 0.3729, 0.4177], ["As", 0.3599, 0.1294, 0.4197], ["P", 0.1213, 0.8599, 0.4241], ["As", 0.3767, 0.6233, 0.4185], ["P", 0.627, 0.3722, 0.4097], ["As", 0.8785, 0.124, 0.4172], ["P", 0.6236, 0.8762, 0.4089], ["As", 0.8688, 0.6264, 0.4091], ["In", 0.0081, 0.2487, 0.3695], ["In", 0.2388, 0.9955, 0.3728], ["In", 0.0078, 0.7526, 0.3689], ["In", 0.2446, 0.5004, 0.3707], ["In", 0.4974, 0.2423, 0.37], ["In", 0.7501, 0.0053, 0.3677], ["In", 0.4961, 0.7474, 0.3681], ["In", 0.7419, 0.4981, 0.3658], ["P", 0.125, 0.125, 0.322], ["As", 0.375, 0.375, 0.322], ["P", 0.125, 0.625, 0.322], ["As", 0.375, 0.875, 0.322], ["P", 0.625, 0.125, 0.322], ["As", 0.875, 0.375, 0.322], ["P", 0.625, 0.625, 0.322], ["As", 0.875, 0.875, 0.322], ["In", 0.004, 0.0, 0.276], ["In", 0.246, 0.25, 0.276], ["In", 0.004, 0.5, 0.276], ["In", 0.246, 0.75, 0.276], ["In", 0.504, 0.0, 0.276], ["In", 0.746, 0.25, 0.276], ["In", 0.504, 0.5, 0.276], ["In", 0.746, 0.75, 0.276], ["P", 0.125, 0.375, 0.23], ["As", 0.375, 0.125, 0.23], ["P", 0.125, 0.875, 0.23], ["As", 0.375, 0.625, 0.23], ["P", 0.625, 0.375, 0.23], ["As", 0.875, 0.125, 0.23], ["P", 0.625, 0.875, 0.23], ["As", 0.875, 0.625, 0.23], ["In", 0.004, 0.25, 0.184], ["In", 0.246, 0.0, 0.184], ["In", 0.004, 0.75, 0.184], ["In", 0.246, 0.5, 0.184], ["In", 0.504, 0.25, 0.184], ["In", 0.746, 0.0, 0.184], ["In", 0.504, 0.75, 0.184], ["In", 0.746, 0.5, 0.184], ["P", 0.125, 0.125, 0.138], ["As", 0.375, 0.375, 0.138], ["P", 0.125, 0.625, 0.138], ["As", 0.375, 0.875, 0.138], ["P", 0.625, 0.125, 0.138], ["As", 0.875, 0.375, 0.138], ["P", 0.625, 0.625, 0.138], ["As", 0.875, 0.875, 0.138], ["In", 0.0106, 0.9966, 0.092], ["In", 0.2465, 0.2471, 0.0911], ["In", 0.0038, 0.5018, 0.0925], ["In", 0.2523, 0.7449, 0.0908], ["In", 0.5046, 0.0, 0.0913], ["In", 0.7477, 0.2462, 0.0939], ["In", 0.5065, 0.501, 0.0902], ["In", 0.7425, 0.7518, 0.09], ["P", 0.1326, 0.3848, 0.0469], ["As", 0.3666, 0.1087, 0.0429], ["P", 0.1239, 0.8648, 0.0445], ["As", 0.3969, 0.6386, 0.0415], ["P", 0.6308, 0.3658, 0.0456], ["As", 0.8865, 0.1328, 0.0483], ["P", 0.6281, 0.8854, 0.0414], ["As", 0.8709, 0.6192, 0.0446], ["In", 0.0046, 0.268, 0.0031], ["In", 0.2752, 0.944, 0.9985], ["In", 0.9982, 0.7433, 0.9981], ["In", 0.2502, 0.5175, 0.0028], ["In", 0.4839, 0.2573, 0.0055], ["In", 0.7753, 0.0005, 0.0018], ["In", 0.5253, 0.7604, 0.9884], ["In", 0.7789, 0.4609, 0.0016], ["Ga", 0.8193, 0.867, 0.7035], ["O", 0.1916, 0.1461, 0.7956], ["Hf", 0.2261, 0.2962, 0.7608], ["Hf", 0.6625, 0.5395, 0.7956], ["O", 0.4137, 0.9775, 0.7787], ["Ga", 0.7236, 0.7826, 0.8225], ["O", 0.3635, 0.601, 0.6263], ["O", 0.3775, 0.2185, 0.749], ["Hf", 0.5447, 0.8928, 0.5587], ["O", 0.6055, 0.4989, 0.8527], ["O", 0.2186, 0.7685, 0.8979], ["Hf", 0.369, 0.474, 0.6705], ["O", 0.5322, 0.4742, 0.647], ["O", 0.8341, 0.8555, 0.4871], ["Ga", 0.2177, 0.2668, 0.6554], ["O", 0.81, 0.6388, 0.7978], ["Hf", 0.5196, 0.9216, 0.6806], ["Hf", 0.5093, 0.1325, 0.7767], ["O", 0.129, 0.6594, 0.607], ["O", 0.6426, 0.6061, 0.4836], ["O", 0.6147, 0.131, 0.876], ["O", 0.4515, 0.7634, 0.5808], ["O", 0.36, 0.8653, 0.8482], ["O", 0.6839, 0.546, 0.734], ["Hf", 0.8682, 0.1233, 0.5579], ["O", 0.9673, 0.3936, 0.6461], ["O", 0.0896, 0.0247, 0.6158], ["Hf", 0.1253, 0.6284, 0.9178], ["O", 0.3639, 0.4398, 0.4831], ["O", 0.2521, 0.507, 0.9341], ["Ga", 0.0957, 0.3237, 0.5621], ["O", 0.5987, 0.1597, 0.4676], ["Hf", 0.7585, 0.9443, 0.6204], ["Ga", 0.9189, 0.6219, 0.839], ["O", 0.2288, 0.9874, 0.9403], ["O", 0.3856, 0.3913, 0.9894], ["O", 0.6934, 0.9318, 0.678], ["O", 0.7448, 0.3042, 0.8881], ["O", 0.4284, 0.5911, 0.7164], ["O", 0.7597, 0.1895, 0.5217], ["O", 0.6162, 0.3835, 0.5101], ["O", 0.5806, 0.2691, 0.5896], ["Hf", 0.4754, 0.8258, 0.7981], ["O", 0.0702, 0.1733, 0.9594], ["Ga", 0.329, 0.8927, 0.9104], ["O", 0.6742, 0.0993, 0.7889], ["Ga", 0.9062, 0.3969, 0.5965], ["O", 0.7298, 0.724, 0.8746], ["Hf", 0.882, 0.4093, 0.9057], ["O", 0.5145, 0.8909, 0.5018], ["O", 0.5995, 0.8901, 0.8334], ["O", 0.2272, 0.6789, 0.5351], ["Hf", 0.6514, 0.5779, 0.9062], ["O", 0.1989, 0.6753, 0.769], ["Ga", 0.112, 0.726, 0.7269], ["Hf", 0.5806, 0.6751, 0.7136], ["Hf", 0.8344, 0.0365, 0.7832], ["O", 0.7826, 0.1187, 0.9475], ["Hf", 0.8518, 0.6185, 0.7269], ["O", 0.1846, 0.2711, 0.5221], ["O", 0.8728, 0.2134, 0.7881], ["O", 0.5065, 0.0766, 0.7075], ["O", 0.6613, 0.7092, 0.9497], ["Hf", 0.2279, 0.7393, 0.8347], ["O", 0.7391, 0.7465, 0.7214], ["O", 0.0763, 0.5934, 0.4896], ["O", 0.9407, 0.4651, 0.7334], ["O", 0.9551, 0.2593, 0.5731], ["Hf", 0.0532, 0.6338, 0.5508], ["Ga", 0.5938, 0.9718, 0.8811], ["Ga", 0.8288, 0.0337, 0.9021], ["O", 0.2464, 0.1148, 0.6769], ["Hf", 0.7306, 0.2368, 0.8297], ["Hf", 0.1714, 0.1419, 0.9157], ["O", 0.7011, 0.8417, 0.5715], ["O", 0.1629, 0.8931, 0.8192], ["O", 0.3839, 0.837, 0.9629], ["O", 0.7604, 0.3985, 0.8024], ["O", 0.1424, 0.2674, 0.8703], ["Ga", 0.5358, 0.123, 0.6028], ["O", 0.374, 0.2988, 0.6674], ["O", 0.427, 0.3355, 0.8739], ["O", 0.1877, 0.2519, 0.6002], ["O", 0.2106, 0.4316, 0.6501], ["Hf", 0.0901, 0.9551, 0.5617], ["O", 0.1246, 0.8321, 0.6831], ["O", 0.9613, 0.6998, 0.9336], ["Ga", 0.3861, 0.163, 0.6937], ["O", 0.8564, 0.86, 0.9805], ["O", 0.8377, 0.1082, 0.8533], ["O", 0.8374, 0.8852, 0.8143], ["O", 0.8841, 0.6131, 0.6686], ["O", 0.0316, 0.8071, 0.5347], ["O", 0.1954, 0.582, 0.8573], ["Hf", 0.4291, 0.1607, 0.8907], ["Hf", 0.9961, 0.7172, 0.6472], ["O", 0.1329, 0.295, 0.7079], ["O", 0.4884, 0.4901, 0.7874], ["O", 0.8911, 0.9462, 0.5762], ["O", 0.5744, 0.2778, 0.806], ["O", 0.0255, 0.4636, 0.5646], ["O", 0.5359, 0.2348, 0.9436], ["Hf", 0.2056, 0.955, 0.653], ["O", 0.5643, 0.0648, 0.5507], ["Hf", 0.0702, 0.4473, 0.6855], ["O", 0.9601, 0.7434, 0.7345], ["Hf", 0.5748, 0.2222, 0.5228], ["Ga", 0.6124, 0.4167, 0.6032], ["O", 0.7674, 0.1012, 0.6069], ["O", 0.4627, 0.9929, 0.9079], ["O", 0.385, 0.1219, 0.6066], ["Hf", 0.1229, 0.4275, 0.8471], ["O", 0.93, 0.6996, 0.5911], ["Ga", 0.6738, 0.2075, 0.9231], ["O", 0.0997, 0.6119, 0.6883], ["O", 0.3639, 0.9113, 0.6647], ["O", 0.2793, 0.4432, 0.7267], ["Hf", 0.0309, 0.1783, 0.8307], ["Hf", 0.2829, 0.7163, 0.5898], ["O", 0.2196, 0.866, 0.5988], ["Ga", 0.4996, 0.3947, 0.8316], ["O", 0.8617, 0.9897, 0.7295], ["O", 0.9949, 0.0308, 0.8002], ["O", 0.0204, 0.7361, 0.8461], ["O", 0.5138, 0.8213, 0.7335], ["O", 0.3772, 0.6912, 0.8063], ["O", 0.847, 0.6352, 0.5247], ["O", 0.2229, 0.0275, 0.5385], ["O", 0.7109, 0.9315, 0.9132], ["O", 0.0018, 0.5107, 0.8143], ["O", 0.9414, 0.3251, 0.8529], ["O", 0.9912, 0.0514, 0.5206], ["Hf", 0.3853, 0.4129, 0.9295], ["O", 0.7374, 0.4768, 0.9406], ["O", 0.9168, 0.9076, 0.8975], ["Hf", 0.0028, 0.9089, 0.8433], ["O", 0.264, 0.42, 0.804], ["O", 0.4066, 0.2162, 0.5204], ["O", 0.4268, 0.1314, 0.8282], ["O", 0.7646, 0.4291, 0.5831], ["O", 0.0634, 0.0588, 0.8735], ["O", 0.136, 0.6403, 0.9791], ["O", 0.5682, 0.9737, 0.6202], ["O", 0.502, 0.5294, 0.9255], ["O", 0.8858, 0.8514, 0.6523], ["O", 0.5943, 0.5532, 0.5742], ["Hf", 0.3353, 0.5523, 0.7691], ["Ga", 0.5158, 0.6366, 0.6129], ["Hf", 0.7301, 0.5118, 0.5246], ["O", 0.8362, 0.4176, 0.488], ["Hf", 0.9206, 0.3829, 0.7857], ["Hf", 0.8142, 0.789, 0.9266], ["O", 0.5646, 0.7272, 0.657], ["O", 0.903, 0.3711, 0.9678], ["O", 0.2869, 0.0718, 0.875], ["O", 0.0403, 0.4833, 0.9003], ["Hf", 0.2897, 0.1638, 0.5587], ["O", 0.3157, 0.2324, 0.9289], ["Hf", 0.8577, 0.798, 0.5446], ["O", 0.8318, 0.5433, 0.8763], ["O", 0.0772, 0.3196, 0.7925], ["O", 0.6063, 0.7057, 0.7934], ["Hf", 0.285, 0.0215, 0.8183]]}, "definitions": "The barrier for holes is the channel's valence edge less the insulator's, and that for electrons is the insulator's conduction edge less the channel's. By our own rule, the glass's valence edge passes over one filled level for every 20 anions, which in oxides usually puts it 0.2 to 0.7 eV under the highest, and with nitrogen can put it further. Its conduction edge passes over up to as many empty levels that are spread over fewer than ten atoms.", "run_times": ["r²SCAN and HSE06 on the channel's crystal in our DFT code (8 atoms): 118 s on 16 vCPUs (AMD EPYC).", "melt, quench and vibrations of the glass with PET-MAD, 6 runs (114 atoms): 1,248 to 3,515 s each on 4 vCPUs (AMD EPYC, Intel Xeon).", "r²SCAN relaxation of the glass in our DFT code, 6 runs (114 atoms): 141 to 385 s each on 16 vCPUs (AMD EPYC).", "levels of the glass in our DFT code, once with HSE06 and twice with dielectric-dependent PBE0, 6 runs (114 atoms): 635 to 1,113 s each on 16 vCPUs (AMD EPYC, Intel Xeon).", "melt and quench of the insulator on the channel with PET-MAD, 10 runs (251 atoms): 736 to 4,495 s each on 16 vCPUs (AMD EPYC, Intel Xeon).", "r²SCAN relaxation of the stack in our DFT code, 10 runs (251 atoms): 392 to 1,135 s each on 16 vCPUs (AMD EPYC, Intel Xeon)."]}